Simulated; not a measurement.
{"series": "Cu through monolayer h-BN with no defect, under biaxial tension", "what_changes": "the strain", "about": "These values are gathered from the members' own records, and the series may have further members that aren't given here. A pair of members is compared in the methods that have both. The methods disagree on it if two put it in opposite orders, each by more than any stated margin, and it's otherwise too close to tell if one is within that margin. Signs are counted likewise. A percentage is null where the mean size is within the margin. Agreement between methods doesn't show that they're right.", "quantities": [{"quantity": "the barrier for one neutral atom to pass through, from where it lands on the upper face (0 where it falls into the opening; a low one can hide a deep trap, as it leaves out the energy to get away), in eV", "methods_and_checks": ["Plane-wave PAW DFT in our DFT code, on a neutral, free-standing sheet. r²SCAN+rVV10 (in TaS₂ and NbS₂, rev-vdW-DF2) relaxed the minima and paths, which the learned potential PET-MAD-S 1.6 proposed, and the other functionals are single points at its structures. The barriers are unchecked, as we found no measured one for a metal's passage through a known opening. Against related measurements, mostly on supported sheets or bulk crystals, r²SCAN+rVV10 missed two of our marks. Taking a top under the free atom's energy plus 0.3 eV as passable, it gave 4 of 5 reported outcomes (3 of them inferred with DFT's help), but not the only one that was blocked, Au at bilayer silica. For K on graphene it gave a binding 46% (0.46 eV) stronger, and a height just over 7% lower, than those on graphite, against marks of 25% and 7%. It met our marks on 6 bond lengths in graphene's holes (1.2% off on average; 4 are EXAFS fits of N-doped carbon powders) and on adatoms' sites and magnetism (5 of 6 right, but not Co's site). The search can miss a lower path or minimum. A second one, with other random starts and twice the effort, moved 5 of 58 random cases' barriers by over 0.1 eV: one down by 0.4 eV (53%), and four up by 8 to 14%. Another learned potential led DFT to a barrier over 0.1 eV lower in 2 of 27 (by 4 to 5%), and to such a deeper minimum in 1 of 28 (by 7% of its binding). Cells about twice as large moved 10 barriers by 0.05 eV on average (1.5% of their mean, but 45% of the smallest), and their binding energies by up to 7%, though the cases that depend most on the k-mesh weren't among them. In 4 cases VASP, on the same structures, differed by up to 0.02 eV in the barrier (at most 8%) and up to 0.13 eV in the binding energy (29% of that one)."], "members": [{"member": "0%", "r²SCAN+rVV10": 6.47, "HSE06+rVV10": 6.96, "rev-vdW-DF2": 6.51, "RPBE": 6.3}, {"member": "2%", "r²SCAN+rVV10": 6.14, "HSE06+rVV10": 6.62, "rev-vdW-DF2": 6.31, "RPBE": 6.32}, {"member": "4%", "r²SCAN+rVV10": 5.1, "HSE06+rVV10": 5.38, "rev-vdW-DF2": 5.41, "RPBE": 5.55}, {"member": "6%", "r²SCAN+rVV10": 3.78, "HSE06+rVV10": 3.98, "rev-vdW-DF2": 4.11, "RPBE": 4.38}], "agreement": {"margin": 0.1, "all methods": {"on_each_member's_sign": {"agree": 4, "disagree": 0}, "on_each_pair's_order": {"agree": 5, "disagree": 0, "too_close_to_tell": 1}}, "HSE06+rVV10 against r²SCAN+rVV10": {"on_each_member's_sign": {"agree": 4, "disagree": 0}, "on_each_pair's_order": {"agree": 6, "disagree": 0}, "mean_difference": 0.363, "mean_absolute_difference_as_percent_of_the_mean_size": 6.7, "mean_absolute_difference_in_changes_between_members_as_percent_of_their_mean_size": 11.7}, "rev-vdW-DF2 against r²SCAN+rVV10": {"on_each_member's_sign": {"agree": 4, "disagree": 0}, "on_each_pair's_order": {"agree": 6, "disagree": 0}, "mean_difference": 0.213, "mean_absolute_difference_as_percent_of_the_mean_size": 4.0, "mean_absolute_difference_in_changes_between_members_as_percent_of_their_mean_size": 11.1}, "RPBE against r²SCAN+rVV10": {"on_each_member's_sign": {"agree": 4, "disagree": 0}, "on_each_pair's_order": {"agree": 5, "disagree": 0, "too_close_to_tell": 1}, "mean_difference": 0.265, "mean_absolute_difference_as_percent_of_the_mean_size": 6.5, "mean_absolute_difference_in_changes_between_members_as_percent_of_their_mean_size": 28.3}}}, {"quantity": "the atom's binding energy in the deepest minimum that was found at the opening with the sheet's atoms in their places, from the free atom (positive where it binds), in eV", "methods_and_checks": ["Plane-wave PAW DFT in our DFT code, on a neutral, free-standing sheet. r²SCAN+rVV10 (in TaS₂ and NbS₂, rev-vdW-DF2) relaxed the minima and paths, which the learned potential PET-MAD-S 1.6 proposed, and the other functionals are single points at its structures. The barriers are unchecked, as we found no measured one for a metal's passage through a known opening. Against related measurements, mostly on supported sheets or bulk crystals, r²SCAN+rVV10 missed two of our marks. Taking a top under the free atom's energy plus 0.3 eV as passable, it gave 4 of 5 reported outcomes (3 of them inferred with DFT's help), but not the only one that was blocked, Au at bilayer silica. For K on graphene it gave a binding 46% (0.46 eV) stronger, and a height just over 7% lower, than those on graphite, against marks of 25% and 7%. It met our marks on 6 bond lengths in graphene's holes (1.2% off on average; 4 are EXAFS fits of N-doped carbon powders) and on adatoms' sites and magnetism (5 of 6 right, but not Co's site). The search can miss a lower path or minimum. A second one, with other random starts and twice the effort, moved 5 of 58 random cases' barriers by over 0.1 eV: one down by 0.4 eV (53%), and four up by 8 to 14%. Another learned potential led DFT to a barrier over 0.1 eV lower in 2 of 27 (by 4 to 5%), and to such a deeper minimum in 1 of 28 (by 7% of its binding). Cells about twice as large moved 10 barriers by 0.05 eV on average (1.5% of their mean, but 45% of the smallest), and their binding energies by up to 7%, though the cases that depend most on the k-mesh weren't among them. In 4 cases VASP, on the same structures, differed by up to 0.02 eV in the barrier (at most 8%) and up to 0.13 eV in the binding energy (29% of that one)."], "members": [{"member": "0%", "r²SCAN+rVV10": 0.58, "HSE06+rVV10": 0.26, "rev-vdW-DF2": 0.35, "RPBE": -0.12}, {"member": "2%", "r²SCAN+rVV10": 0.62, "HSE06+rVV10": 0.28, "rev-vdW-DF2": 0.38, "RPBE": -0.08}, {"member": "4%", "r²SCAN+rVV10": 0.67, "HSE06+rVV10": 0.31, "rev-vdW-DF2": 0.42, "RPBE": -0.04}, {"member": "6%", "r²SCAN+rVV10": 0.72, "HSE06+rVV10": 0.35, "rev-vdW-DF2": 0.47, "RPBE": 0.01}], "agreement": {"margin": 0.1, "all methods": {"on_each_member's_sign": {"agree": 0, "disagree": 1, "too_close_to_tell": 3}, "on_each_pair's_order": {"agree": 0, "disagree": 0, "too_close_to_tell": 6}}, "HSE06+rVV10 against r²SCAN+rVV10": {"on_each_member's_sign": {"agree": 4, "disagree": 0}, "on_each_pair's_order": {"agree": 0, "disagree": 0, "too_close_to_tell": 6}, "mean_difference": -0.347, "mean_absolute_difference_as_percent_of_the_mean_size": 53.7, "mean_absolute_difference_in_changes_between_members_as_percent_of_their_mean_size": null}, "rev-vdW-DF2 against r²SCAN+rVV10": {"on_each_member's_sign": {"agree": 4, "disagree": 0}, "on_each_pair's_order": {"agree": 1, "disagree": 0, "too_close_to_tell": 5}, "mean_difference": -0.242, "mean_absolute_difference_as_percent_of_the_mean_size": 37.5, "mean_absolute_difference_in_changes_between_members_as_percent_of_their_mean_size": null}, "RPBE against r²SCAN+rVV10": {"on_each_member's_sign": {"agree": 0, "disagree": 1, "too_close_to_tell": 3}, "on_each_pair's_order": {"agree": 1, "disagree": 0, "too_close_to_tell": 5}, "mean_difference": -0.705, "mean_absolute_difference_as_percent_of_the_mean_size": 108.9, "mean_absolute_difference_in_changes_between_members_as_percent_of_their_mean_size": null}}}]}